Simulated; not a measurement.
{"formula": "C7H6AgF3N4O3S", "space_group": "P2_1", "property": "electric field gradients and quadrupole couplings", "method": {"name": "r²SCAN+rVV10", "program": "dft", "known_error": "In our tests on 74 crystals, 83 quadrupole couplings of various elements lay typically 10% from the measured ones, and within 25% four times in five, though small ones can be far off."}, "notes": ["The gradients are for atoms at rest. Vzz is the tensor's principal value of largest size. A coupling is the size of eQVzz/h, for the isotope's tabulated quadrupole moment Q (Stone, IAEA, INDC(NDS)-0833, 2021). A site's number counts its element's sites in the structure's order.", "Our tests had no ²H, and no ¹⁴N in a molecule. Where water or a CH₃, NH₃ or NH₄ group turns, a measured coupling is an average, and can be far smaller.", "The remaining notes are on the crystal's structure and ground state.", "r²SCAN+rVV10 puts Cu's and Ag's filled d levels too high, so such a compound's gap is typically 0.6 to 1.1 eV too narrow, and can close."], "caution": "Some of these results are doubtful; see the notes after them.", "structure": {"cell": {"a": 8.517, "b": 6.419, "c": 9.996, "beta": 90.56}, "sites": [["Ag", "2a", -0.0119, -0.0185, 0.2642], ["C", "2a", 0.0569, 0.4678, 0.1666], ["C", "2a", 0.0773, 0.4719, 0.4232], ["C", "2a", 0.0051, 0.9586, 0.6993], ["C", "2a", 0.0274, 0.964, 0.9549], ["C", "2a", 0.2123, 0.492, 0.1292], ["C", "2a", 0.162, -0.052, 0.6628], ["C", "2a", 0.4672, 0.3191, 0.7107], ["O", "2a", 0.2904, -0.0235, 0.1681], ["O", "2a", 0.4599, 0.669, 0.8397], ["O", "2a", 0.391, 0.1542, 0.3678], ["N", "2a", 0.0696, 0.4838, 0.9421], ["N", "2a", 0.022, 0.9731, 0.4746], ["N", "2a", 0.2151, 0.4998, -0.0046], ["N", "2a", 0.1668, -0.0436, 0.5288], ["H", "2a", 0.2023, 0.478, 0.4409], ["H", "2a", 0.1518, 0.949, 0.9735], ["H", "2a", 0.3084, 0.538, 0.9369], ["H", "2a", 0.3188, 0.5036, 0.1874], ["H", "2a", 0.268, -0.066, 0.7221], ["H", "2a", 0.2615, -0.0086, 0.4708], ["S", "2a", 0.4259, 0.0567, 0.2401], ["F", "2a", 0.3371, 0.3667, 0.641], ["F", "2a", 0.4437, 0.6954, 0.3653], ["F", "2a", 0.4249, 0.2109, 0.8194]], "relaxed_in": "r²SCAN+rVV10", "starting_structure": "a measured one from the Crystallography Open Database"}, "values": {"sites": {"Ag": {"Vzz_1e21_V_per_m2": -23.5, "asymmetry": 0.05}, "C1": {"Vzz_1e21_V_per_m2": 0.97, "asymmetry": 0.56}, "C2": {"Vzz_1e21_V_per_m2": -2.03, "asymmetry": 0.57}, "C3": {"Vzz_1e21_V_per_m2": 1.29, "asymmetry": 0.19}, "C4": {"Vzz_1e21_V_per_m2": -2.13, "asymmetry": 0.57}, "C5": {"Vzz_1e21_V_per_m2": -2.34, "asymmetry": 0.22}, "C6": {"Vzz_1e21_V_per_m2": -2.34, "asymmetry": 0.24}, "C7": {"Vzz_1e21_V_per_m2": -4.1, "asymmetry": 0.0}, "O1": {"Vzz_1e21_V_per_m2": 11.6, "asymmetry": 0.24, "isotope": "17O", "quadrupole_coupling_size_MHz": 7.2, "highest_NQR_line_MHz": 2.14}, "O2": {"Vzz_1e21_V_per_m2": 11.9, "asymmetry": 0.35, "isotope": "17O", "quadrupole_coupling_size_MHz": 7.39, "highest_NQR_line_MHz": 2.17}, "O3": {"Vzz_1e21_V_per_m2": 11.7, "asymmetry": 0.31, "isotope": "17O", "quadrupole_coupling_size_MHz": 7.22, "highest_NQR_line_MHz": 2.13}, "N1": {"Vzz_1e21_V_per_m2": 7.38, "asymmetry": 0.46, "Vzz_axis": "at 57° to its shortest bond (to C)", "isotope": "14N", "quadrupole_coupling_size_MHz": 3.65, "highest_NQR_line_MHz": 3.15}, "N2": {"Vzz_1e21_V_per_m2": 7.22, "asymmetry": 0.52, "Vzz_axis": "at 57° to its shortest bond (to C)", "isotope": "14N", "quadrupole_coupling_size_MHz": 3.57, "highest_NQR_line_MHz": 3.14}, "N3": {"Vzz_1e21_V_per_m2": 6.18, "asymmetry": 0.96, "Vzz_axis": "towards a neighbouring N", "isotope": "14N", "quadrupole_coupling_size_MHz": 3.06, "highest_NQR_line_MHz": 3.03}, "N4": {"Vzz_1e21_V_per_m2": 6.13, "asymmetry": 0.96, "Vzz_axis": "towards a neighbouring N", "isotope": "14N", "quadrupole_coupling_size_MHz": 3.03, "highest_NQR_line_MHz": 3.0}, "H1": {"Vzz_1e21_V_per_m2": 2.92, "asymmetry": 0.09, "isotope": "2H", "quadrupole_coupling_size_MHz": 0.202, "highest_NQR_line_MHz": 0.156}, "H2": {"Vzz_1e21_V_per_m2": 2.86, "asymmetry": 0.07, "isotope": "2H", "quadrupole_coupling_size_MHz": 0.198, "highest_NQR_line_MHz": 0.152}, "H3": {"Vzz_1e21_V_per_m2": 2.98, "asymmetry": 0.19, "isotope": "2H", "quadrupole_coupling_size_MHz": 0.206, "highest_NQR_line_MHz": 0.164}, "H4": {"Vzz_1e21_V_per_m2": 2.97, "asymmetry": 0.08, "isotope": "2H", "quadrupole_coupling_size_MHz": 0.205, "highest_NQR_line_MHz": 0.158}, "H5": {"Vzz_1e21_V_per_m2": 2.87, "asymmetry": 0.09, "isotope": "2H", "quadrupole_coupling_size_MHz": 0.198, "highest_NQR_line_MHz": 0.153}, "H6": {"Vzz_1e21_V_per_m2": 2.97, "asymmetry": 0.2, "isotope": "2H", "quadrupole_coupling_size_MHz": 0.205, "highest_NQR_line_MHz": 0.164}, "S": {"Vzz_1e21_V_per_m2": 2.83, "asymmetry": 0.14, "isotope": "33S", "quadrupole_coupling_size_MHz": 4.75, "highest_NQR_line_MHz": 2.38}, "F1": {"Vzz_1e21_V_per_m2": 27.3, "asymmetry": 0.01}, "F2": {"Vzz_1e21_V_per_m2": 27.2, "asymmetry": 0.03}, "F3": {"Vzz_1e21_V_per_m2": 27.1, "asymmetry": 0.02}}}, "ground_state": {"method": "r²SCAN+rVV10", "program": "dft", "energy_above_hull_meV_per_atom": 297, "magnetic_order": "none"}, "notes_on_the_results": {"notes": ["By Löwdin's projections, N1's p orbital along the axis of Vzz holds 1.02 electrons, and the two across it 1.42 each on average; N2's p orbital along the axis of Vzz holds 1.02 electrons, and the two across it 1.42 each on average; N3's p orbital along the axis of Vzz holds 1.07 electrons, and the two across it 1.40 each on average. These counts move charge from anions to cations, so they compare only between sites with like neighbours, and to about 0.03 electron. In our tests such counts followed large changes of a gradient, but not always those of about 10%.", "Where the asymmetry is near 1, Vzz's sign and axis say little.", "The remaining notes are on the crystal's structure and ground state.", "The crystal's relaxation moved far from the starting structure.", "Its volume ends 7% smaller than in the measured structure from which it began. The calculation leaves out thermal and zero-point expansion."]}, "run_times": {"this_property": ["r²SCAN+rVV10 single point with electric field gradients (50 atoms, 72 k-points): 28 s on 16 vCPUs (AMD EPYC).", "r²SCAN+rVV10 single point (50 atoms, 72 k-points): 38 s on 16 vCPUs (AMD EPYC).", "Together these used 18 vCPU-minutes."]}}